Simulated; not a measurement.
{"formula": "V4O9", "space_group": "C2/m", "property": "band gap", "method": {"name": "HSE06, without phonons or spin–orbit coupling", "program": "dft", "known_error": "In our tests on seven magnetic oxides of Ti or V, HSE06's gap was 0.9 to 2.2 eV wider than the measured one."}, "notes": ["The least direct gap is taken within one spin.", "HSE06 can hold up moments and open a false gap in a compound that is really a metal, as many with one d electron or a mixed valence are.", "The remaining notes are on the crystal's structure and ground state.", "r²SCAN+U can choose the wrong magnetic order, or give one to a crystal that really has none.", "A U can give moments to a compound with one d electron that really has none, as it does the metal SrVO₃, and VO₂, whose ions really pair.", "With a U, an order of the d orbitals can distort a crystal far more than it really does."], "caution": "The crystal's structure or ground state is in some doubt; see the notes after the results.", "values": {"band_gap_eV": 2.35, "gap_type": "between opposite spins", "valence_top_at": "Γ", "conduction_bottom_at": "Γ", "least_direct_gap_eV": 2.5, "least_direct_gap_at": "Γ", "sizes_of_the_largest_moments_within_atomic_spheres_μB": {"V": 0.7, "O": 0.12}}, "structure": {"cell": {"a": 8.198, "b": 10.354, "c": 16.524, "beta": 90.28}, "sites": [["V", "4i", 0.1406, 0, 0.3479], ["V", "4i", 0.1555, 0, 0.1069], ["V", "4i", 0.2105, 0, 0.578], ["V", "4i", 0.2222, 0, 0.8767], ["V", "8j", 0.0175, 0.2874, 0.6488], ["V", "8j", 0.0195, 0.2855, 0.8535], ["O", "4i", 0.1207, 0, 0.2512], ["O", "4i", 0.1837, 0, 0.4821], ["O", "4i", 0.1894, 0, 0.0118], ["O", "4i", 0.2419, 0, 0.7809], ["O", "8j", 0.0332, 0.1236, 0.8859], ["O", "8j", 0.0394, 0.1224, 0.6191], ["O", "8j", 0.0402, 0.2859, 0.25], ["O", "8j", 0.1188, 0.3655, 0.094], ["O", "8j", 0.1259, 0.3688, 0.4031], ["O", "8j", 0.1961, 0.3618, 0.6426], ["O", "8j", 0.1996, 0.36, 0.8592]], "relaxed_in": "r²SCAN+U (U = 1 eV on V)", "starting_structure": "a calculated one from the Materials Project"}, "ground_state": {"method": "r²SCAN+U", "program": "dft", "energy_above_hull_meV_per_atom": 1, "band_gap_eV": 1.2, "magnetic_order": "ferromagnetic", "kind_of_order_is_decided_in_this_method": false}, "notes_on_the_results": {"notes": ["The valence top is in the majority spin, and the conduction bottom in the other.", "The remaining notes are on the crystal's structure and ground state.", "The crystal's relaxation began in space group Cmcm with 52 atoms in the primitive cell, and didn't keep that symmetry.", "The magnetic order is undecided, since the lowest states are too close to rank with confidence.", "The gap depends on the order: in r²SCAN+U and on the same k-points, another state, with opposed spins and no net moment, has a gap that is 0.08 eV wider."]}, "run_times": {"this_property": ["HSE06 single point with band energies (52 atoms, 12 k-points, bands at 1 k-point, spin-polarised): 2.0 min on 32 vCPUs (AMD EPYC)."]}}